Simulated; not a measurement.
{"title": "The residual resistivity of Al3V (D022) with vacancies on sites of V, 6.2 for each 100 of all its sites, which is 25% of its V sites", "composition, at.%": {"Al": 80.0, "V": 20.0}, "the perfect crystal": "Al3V (D022), I4/mmm (139)", "series": ["The residual resistivity of Al3V (D022) with vacancies on sites of V", "The residual resistivity of Al3V (D022) with defects, about 6 for each 100 of all the crystal's sites", "The residual resistivity of aluminides with vacancies on sites of the other element, about 6 for each 100 of all the crystal's sites"], "method": "The Kubo–Greenwood formula, summed by our own script on the levels and velocities of plane-wave PAW DFT in VASP 6.6.1, in r²SCAN, PBEsol and LDA, all on structures that PBEsol relaxed at 400 eV on 2×2×2 k-points. Each method has one self-consistent run on each cell, on 8 other inequivalent k-points, at 400 eV, with a Gaussian smearing of 0.1 eV and the PBE PAW datasets Al and V_pv. These cells have no spin, since PBEsol, begun with parallel moments, had kept none over 0.15 μB by the end of its relaxation, though its iterations can lose weak ones. A periodic cell conducts perfectly by itself, so each one's conductivity, as a mean over directions, was summed with an added scattering rate η of 0.1 to 0.5 eV (a Lorentzian's half width), and fitted to 1/(ρ + aη) + cη. The result is the cells' mean ρ, and the extrapolation is our own. The atoms are at rest, so it leaves out phonons, as well as grain boundaries, surfaces, spin–orbit coupling and localisation beyond the cell.", "structures found by": "Three supercells of different shapes each had 144 Al and 48 V sites. In each, 12 random V atoms were taken out. Each cell was shaken and relaxed on the learned potential PET-MAD, and PBEsol then relaxed its atoms and its cell. The disorder is frozen in, and wasn't annealed. We didn't calculate whether the crystal would hold so much, or would hold it in this form, so a real film may instead have other defects, clusters or a second phase.", "our tests": "We compared about 680 of our results with about 3 defects for each 100 sites, in PBEsol, with the dilute limit by another method and program, which they needn't match exactly. In hosts with ample carriers, about 530 defects with no spin gave a median of 0.99 times that limit, with four fifths between 0.78 and 1.22 times, and all between 0.3 and 2.5. Another 70 weak scatterers, whose limit is under 5 µΩ·cm, gave 0.8 to 2.3 times, and 34 that were run with spin 0.2 to 1.9. In semimetals and other hosts with few carriers, 46 gave 0.1 to 3.3 times. That leaves out the cases that we call unresolved and ten whose guests lay in another place, and no larger amount was compared. The functionals share these errors, so their spread is no bound on them.", "lab check": "This method narrowly passed its lab check on crystals. r²SCAN (or PBEsol, for three with moments) was off by a factor of 1.32 on average, where our limit for passing is 1.35, against the measured residual resistivities of 21 crystals with 2 to 26% of vacancies or solutes. It gave 0.6 to 1.3 times the measured value, but 3.5 times for one nitride whose perfect crystal is unstable. It put in the right order all ten pairs that differ only in amount, and whose measured values differ by over 20%. None had interstitials or exchanged atoms, and none was of NiAl, TiN, Ru, Mo, Rh or Ir.", "doubts": ["Some of these results are doubtful; see the notes after them."], "results": {"r²SCAN": {"the residual resistivity, in µΩ·cm": 331, "the same from each cell alone, µΩ·cm": [330, 335, 327], "the same from η of 0.2 to 0.6 eV, µΩ·cm": 328, "the same for the perfect crystal, which should give zero, µΩ·cm": 113.8, "states at the Fermi level, per eV and atom": 0.3, "the perfect crystal's states there": 0.18}, "PBEsol": {"the residual resistivity, in µΩ·cm": 324, "the same from each cell alone, µΩ·cm": [313, 352, 309], "the same from η of 0.2 to 0.6 eV, µΩ·cm": 318, "the same for the perfect crystal, which should give zero, µΩ·cm": 158.6, "states at the Fermi level, per eV and atom": 0.34, "the perfect crystal's states there": 0.21}, "LDA": {"the residual resistivity, in µΩ·cm": 325, "the same from each cell alone, µΩ·cm": [312, 354, 308], "the same from η of 0.2 to 0.6 eV, µΩ·cm": 318, "the same for the perfect crystal, which should give zero, µΩ·cm": 146.9, "states at the Fermi level, per eV and atom": 0.35, "the perfect crystal's states there": 0.21}}, "the methods' range, as % of their mean": 2, "the resistivity over the number of defects for each 100 of all the sites, µΩ·cm": {"r²SCAN": 53, "PBEsol": 52, "LDA": 52}, "each element's rough share of the states at the Fermi level within the atoms' spheres, in r²SCAN, %": {"Al": 20, "V": 80}, "the relaxed cells, in PBEsol": {"density, g/cm³": 3.42, "the perfect crystal's density, g/cm³": 3.8, "swelling over the perfect crystal with as many sites, % by volume (unsure by 0.5 points or more)": 0.2, "the largest principal strain of any cell against the perfect crystal, at equal volumes, % (unsure by up to 2 points)": 0.4, "rms move of the atoms from their sites, Å": 0.05, "shortest and typical distance from an atom of the first element to the nearest of the second, Å": {"V–V": [3.71, 3.73], "V–Al": [2.63, 2.64], "Al–Al": [2.6, 2.63]}}, "the first cell": {"vectors, Å": [[7.495, -7.512, 8.209], [-11.244, -3.757, 8.21], [-3.748, -11.264, -8.206]], "atoms, Å": [["Al", -11.29, -15.07, 4.13], ["Al", -9.37, -15.01, 2.07], ["Al", -11.23, -13.14, 2.09], ["Al", 1.89, -13.15, 0.07], ["Al", -7.49, -16.92, 6.18], ["Al", -9.39, -15.02, 6.15], ["Al", -7.5, -15.02, 4.16], ["Al", -5.63, -15.03, 2.07], ["Al", -7.49, -13.15, 2.06], ["Al", -5.63, -13.15, 0.0], ["Al", -3.79, -13.16, -2.04], ["Al", -5.64, -11.27, -2.05], ["Al", 3.75, -14.98, 4.14], ["Al", -13.13, -11.32, 2.06], ["Al", 3.74, -13.14, 2.11], ["Al", -5.67, -16.85, 8.28], ["Al", -3.76, -16.91, 6.18], ["Al", -5.61, -15.03, 6.18], ["Al", -3.76, -15.04, 4.12], ["Al", -1.92, -15.03, 2.08], ["Al", -3.76, -13.15, 2.06], ["Al", -1.82, -13.22, -0.02], ["Al", 0.03, -13.15, -2.02], ["Al", -1.86, -11.24, -1.99], ["Al", -9.36, -9.41, 0.01], ["Al", -7.5, -9.4, -2.05], ["Al", -1.88, -15.04, 6.16], ["Al", 0.06, -14.96, 4.09], ["Al", 1.91, -15.04, 2.1], ["Al", -0.01, -13.17, 2.06], ["Al", -11.3, -11.21, 4.12], ["Al", -9.36, -11.27, 2.07], ["Al", -11.21, -9.41, 2.05], ["Al", -9.31, -13.21, 8.24], ["Al", -7.49, -13.13, 6.17], ["Al", -9.36, -11.27, 6.17], ["Al", -7.49, -11.27, 4.12], ["Al", -5.62, -11.28, 2.05], ["Al", -7.48, -9.42, 2.05], ["Al", -5.56, -9.35, 0.0], ["Al", -3.75, -9.45, -2.1], ["Al", -5.63, -7.53, -2.05], ["Al", 3.75, -11.25, 4.1], ["Al", -5.61, -15.0, 10.32], ["Al", -7.5, -13.13, 10.32], ["Al", -5.63, -13.16, 8.28], ["Al", -3.76, -13.19, 6.16], ["Al", -5.62, -11.27, 6.16], ["Al", -3.69, -11.22, 4.14], ["Al", -1.88, -11.33, 2.01], ["Al", -3.75, -9.41, 2.06], ["Al", -1.94, -9.34, 0.03], ["Al", 0.02, -9.39, -2.05], ["Al", -1.87, -7.54, -2.03], ["Al", -11.24, -7.5, 4.12], ["Al", -9.36, -7.56, 2.04], ["Al", -3.73, -13.17, 10.27], ["Al", -1.95, -13.11, 8.25], ["Al", -0.07, -13.16, 6.2], ["Al", -1.88, -11.28, 6.16], ["Al", -0.04, -11.26, 4.11], ["Al", 1.85, -11.27, 2.11], ["Al", 0.0, -9.4, 2.02], ["Al", -5.52, -5.62, -0.07], ["Al", 3.75, -13.13, 6.09], ["Al", 1.83, -11.25, 6.12], ["Al", -9.36, -9.39, 8.23], ["Al", -7.48, -9.39, 6.17], ["Al", -9.35, -7.54, 6.16], ["Al", -7.55, -7.45, 4.1], ["Al", -5.65, -7.52, 2.06], ["Al", 0.04, -13.15, 10.18], ["Al", 3.73, -7.48, 4.1], ["Al", -5.62, -11.24, 10.29], ["Al", -7.47, -9.36, 10.25], ["Al", -5.56, -9.43, 8.21], ["Al", -3.76, -9.36, 6.14], ["Al", -5.62, -7.51, 6.14], ["Al", -3.69, -7.56, 4.06], ["Al", -1.89, -7.48, 2.0], ["Al", -3.77, -5.61, 2.06], ["Al", -1.97, -5.61, -0.07], ["Al", -11.2, -9.39, 6.18], ["Al", 5.63, -11.26, 6.13], ["Al", 5.55, -9.44, 8.15], ["Al", -11.22, -5.63, 6.17], ["Al", 5.65, -7.46, 6.17], ["Al", -3.76, -11.36, 12.28], ["Al", -1.86, -11.24, 10.26], ["Al", -3.75, -9.33, 10.3], ["Al", -1.94, -9.43, 8.18], ["Al", -0.01, -9.37, 6.18], ["Al", -1.88, -7.47, 6.16], ["Al", -0.01, -7.5, 4.1], ["Al", 1.87, -7.53, 2.03], ["Al", -0.04, -5.62, 2.01], ["Al", -0.05, -11.32, 12.3], ["Al", 1.84, -11.24, 10.26], ["Al", 0.0, -9.37, 10.24], ["Al", 1.93, -9.44, 8.18], ["Al", 3.74, -9.35, 6.11], ["Al", 1.85, -7.52, 6.19], ["Al", -9.36, -5.63, 8.2], ["Al", -7.48, -5.63, 6.17], ["Al", -1.87, -11.24, 14.36], ["Al", -0.08, -15.02, -4.06], ["Al", -5.62, -7.5, 10.27], ["Al", -11.22, -16.9, 2.07], ["Al", -5.61, -5.63, 8.21], ["Al", -3.77, -5.63, 6.14], ["Al", -5.62, -3.75, 6.14], ["Al", -3.76, -3.74, 4.06], ["Al", -1.85, -3.75, 2.05], ["Al", 3.75, -9.35, 10.26], ["Al", 1.83, -16.83, 0.01], ["Al", -7.48, -20.65, 6.16], ["Al", -9.32, -18.78, 6.15], ["Al", -7.49, -18.77, 4.12], ["Al", -1.87, -7.51, 10.24], ["Al", -7.5, -16.9, 2.06], ["Al", -5.63, -16.88, -0.01], ["Al", -0.03, -5.61, 6.15], ["Al", -5.64, -15.02, -2.07], ["Al", 0.08, -3.75, 4.11], ["Al", 1.87, -3.74, 2.02], ["Al", -0.04, -1.87, 2.02], ["Al", -13.11, -13.15, 0.01], ["Al", -3.74, -20.66, 6.15], ["Al", -5.61, -18.77, 6.18], ["Al", -3.75, -18.78, 4.1], ["Al", -1.89, -18.77, 2.03], ["Al", -3.76, -16.9, 2.04], ["Al", -1.83, -16.83, -0.04], ["Al", 3.76, -5.64, 6.13], ["Al", -1.89, -15.01, -2.05], ["Al", 0.0, -18.78, 4.09], ["Al", 1.88, -18.76, 2.04], ["Al", -0.01, -16.93, 2.08], ["Al", -9.38, -13.15, 0.01], ["Al", -7.5, -13.15, -2.05], ["Al", -9.37, -11.27, -2.05], ["Al", -3.69, -11.35, -4.1], ["Al", -13.11, -15.0, 2.04], ["Al", -3.75, -9.4, -6.13], ["V", -11.23, -15.02, 0.0], ["V", -9.37, -16.89, 4.14], ["V", -7.5, -15.02, 0.01], ["V", -5.63, -13.15, -4.12], ["V", -7.47, -18.77, 8.24], ["V", -5.63, -16.9, 4.12], ["V", -3.76, -15.02, 0.0], ["V", -1.87, -16.89, 4.09], ["V", -11.25, -11.26, 0.02], ["V", -9.37, -13.14, 4.12], ["V", -7.49, -11.29, 0.0], ["V", -5.62, -9.41, -4.09], ["V", -5.62, -13.15, 4.15], ["V", -3.75, -11.29, 0.0], ["V", -1.86, -9.41, -4.08], ["V", -3.75, -15.06, 8.22], ["V", -1.9, -13.16, 4.11], ["V", 0.0, -11.27, 0.02], ["V", -9.34, -9.41, 4.11], ["V", -7.49, -7.52, -0.01], ["V", -7.48, -11.27, 8.23], ["V", -5.62, -9.39, 4.1], ["V", 0.0, -7.52, 0.0], ["V", -0.01, -11.26, 8.2], ["V", 1.84, -9.37, 4.11], ["V", -7.49, -7.5, 8.22], ["V", -5.62, -5.63, 4.07], ["V", -5.62, -9.37, 12.31], ["V", -3.74, -7.51, 8.19], ["V", -1.9, -5.62, 4.08], ["V", 0.01, -3.74, -0.01], ["V", -1.87, -9.4, 12.3], ["V", -0.01, -7.49, 8.18], ["V", 3.73, -7.49, 8.19], ["V", 1.87, -9.39, 12.3], ["V", -3.74, -11.27, 16.41]]}, "notes_on_the_results": {"doubts": ["The perfect crystal should give zero, but gives 110 µΩ·cm in r²SCAN, 160 µΩ·cm in PBEsol and 150 µΩ·cm in LDA, as the fit can take low transitions between a crystal's own bands for scattering. So the method may not resolve this value, which could be much too high.", "The perfect crystal has few or slow carriers, which so few k-points sample poorly, so with few or weak defects the value may be off severalfold."]}, "run_times": ["relaxations with the learned potential PET-MAD, and not DFT, 4 runs (180 to 192 atoms): 25 to 35 s each on 4 vCPUs (AMD EPYC).", "PBEsol test for moments, in VASP, 4 runs (180 to 192 atoms): 645 to 1,406 s each on 32 vCPUs (AMD EPYC, Intel Xeon).", "PBEsol relaxation, in VASP, 4 runs (180 to 192 atoms): 453 to 1,318 s each on 32 vCPUs (AMD EPYC).", "r²SCAN single point with optical matrix elements, in VASP, 6 runs (180 to 192 atoms): 1,334 to 2,931 s each on 32 vCPUs (AMD EPYC, Intel Xeon).", "PBEsol single point with optical matrix elements, in VASP, 6 runs (180 to 192 atoms): 949 to 1,356 s each on 32 vCPUs (AMD EPYC, Intel Xeon).", "LDA single point with optical matrix elements, in VASP, 6 runs (180 to 192 atoms): 1,153 to 1,622 s each on 32 vCPUs (AMD EPYC)."]}